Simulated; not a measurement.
{"formula": "Ba8PN3I4", "space_group": "R-3m", "property": "electric field gradients and quadrupole couplings", "method": {"name": "r²SCAN+rVV10", "program": "dft", "known_error": "In our tests on 74 crystals, 83 quadrupole couplings of various elements lay typically 10% from the measured ones, and within 25% four times in five, though small ones can be far off."}, "notes": ["The gradients are for atoms at rest. Vzz is the tensor's principal value of largest size. A coupling is the size of eQVzz/h, for the isotope's tabulated quadrupole moment Q (Stone, IAEA, INDC(NDS)-0833, 2021). A site's number counts its element's sites in the structure's order.", "Spin–orbit coupling is left out, which can move the gradients at and beside I. In our tests it moved some heavy elements' by next to nothing, and Bi's in Bi₂Se₃ by over half.", "The remaining notes are on the crystal's structure and ground state.", "The gap in r²SCAN+rVV10 is typically 20 to 30% too narrow, by our tests."], "values": {"sites": {"Ba1": {"Vzz_1e21_V_per_m2": 3.34, "asymmetry": 0.0, "isotope": "137Ba", "quadrupole_coupling_size_MHz": 19.1, "highest_NQR_line_MHz": 9.54}, "Ba2": {"Vzz_1e21_V_per_m2": -3.89, "asymmetry": 0.68, "isotope": "137Ba", "quadrupole_coupling_size_MHz": 22.2, "highest_NQR_line_MHz": 11.9}, "P": {"Vzz_1e21_V_per_m2": 1.93, "asymmetry": 0.0}, "N": {"Vzz_1e21_V_per_m2": 0.79, "asymmetry": 0.64, "isotope": "14N", "quadrupole_coupling_size_MHz": 0.388, "highest_NQR_line_MHz": 0.354}, "I1": {"Vzz_1e21_V_per_m2": 10.7, "asymmetry": 0.0, "Vzz_axis": "along c", "isotope": "127I", "quadrupole_coupling_size_MHz": 178, "highest_NQR_line_MHz": 53.5}, "I2": {"Vzz_1e21_V_per_m2": 10.3, "asymmetry": 0.45, "Vzz_axis": "at 37° to its shortest bond (to Ba)", "isotope": "127I", "quadrupole_coupling_size_MHz": 171, "highest_NQR_line_MHz": 49.6}}}, "structure": {"cell": {"a": 8.631, "c": 24.89}, "sites": [["Ba", "6c", 0, 0, 0.2737], ["Ba", "18h", 0.1545, 0.8455, 0.6067], ["P", "3a", 0, 0, 0], ["N", "9e", 0.5, 0, 0], ["I", "3b", 0, 0, 0.5], ["I", "9d", 0.5, 0, 0.5]], "relaxed_in": "r²SCAN+rVV10", "starting_structure": "a calculated one from the Alexandria database"}, "ground_state": {"method": "r²SCAN+rVV10", "program": "dft", "energy_above_hull_meV_per_atom": 38, "magnetic_order": "none"}, "notes_on_the_results": {"notes": ["By Löwdin's projections, I1's p orbital along the axis of Vzz holds 1.70 electrons, and the two across it 1.79 each on average; I2's p orbital along the axis of Vzz holds 1.73 electrons, and the two across it 1.81 each on average. These counts move charge from anions to cations, so they compare only between sites with like neighbours, and to about 0.03 electron. In our tests an imbalance of under 0.2 electron followed the gradient poorly."]}, "run_times": {"this_property": ["r²SCAN+rVV10 single point with electric field gradients (16 atoms, 108 k-points): 14 s on 16 vCPUs (Intel Xeon).", "r²SCAN+rVV10 single point (16 atoms, 108 k-points): 17 s on 16 vCPUs (Intel Xeon).", "Together these used 8.3 vCPU-minutes."]}}